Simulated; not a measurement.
{"formula": "YRh", "space_group": "Pm-3m", "property": "an error bar on a formation energy", "method": {"name": "BEEF-vdW's ensemble, starting from the crystal as relaxed in r²SCAN", "program": "VASP 6.6.1", "settings": {"compare": "elements"}, "run_in": "BEEF-vdW", "as_run": ["Energies in BEEF-vdW, by VASP. Each spread is one standard deviation over its ensemble of functionals, with the structures and densities held.", "The crystal was relaxed again in BEEF-vdW, without spin, as its ground state had no moments, and its volume grew by 2.9%."], "by_quantity": ["formation energy: BEEF-vdW, with its ensemble's spread"], "in_general": "The crystal, its elements and competing phases are relaxed in BEEF-vdW, a trained functional with an ensemble of variants (Wellendorff et al., 2012). Of our 124 nonmagnetic compounds, 65% had a measured enthalpy within one spread. BEEF-vdW's formation enthalpies were 0.18 eV per atom too shallow for insulators, 0.12 for carbides, nitrides and borides, and about right for intermetallics. The spread misses errors that all variants share, as in NiO. VASP gives the energies, their parts, forces and stresses, and ASE makes the ensemble's members from the parts. Our own scripts step the structures to their minima, take differences between phases, and work out the members' spread and shares."}, "notes": ["Energies in BEEF-vdW, by VASP. Each spread is one standard deviation over its ensemble of functionals, with the structures and densities held.", "It wasn't set against any competing phase."], "values": {"formation_energy_in_BEEF-vdW_in_eV_per_atom": -0.884, "spread_of_the_formation_energy_over_BEEF-vdW's_ensemble_in_eV_per_atom": 0.15}, "structure": {"cell": {"a": 3.416}, "sites": [["Y", "1a", 0, 0, 0], ["Rh", "1b", 0.5, 0.5, 0.5]], "relaxed_in": "r²SCAN", "starting_structure": "a measured one from the Crystallography Open Database"}, "notes_on_the_results": {"notes": ["The crystal was relaxed again in BEEF-vdW, without spin, as its ground state had no moments, and its volume grew by 2.9%.", "Formation energy: −0.884 eV per atom, with a spread of 0.150, from hcp Y (space group P6_3/mmc) and fcc Rh (space group Fm-3m)."], "on_the_method": {"uncertainty_of_the_calculation": {"formation energy": "0.15 eV per atom"}}}, "run_times": {"this_calculation": ["VASP, BEEF-vdW single point (2 atoms, 108 k-points, light settings): 12 s on 16 vCPUs (Intel Xeon).", "The learned potential PET-OMat, finite-difference Hessian to precondition DFT's relaxation, 2 runs (2 atoms): 8 to 10 s each on 4 vCPUs (Intel Xeon).", "VASP, BEEF-vdW relaxation, 2 runs (2 atoms, 3 steps): 31 s (1,372 k-points) and 44 s (2,916 k-points) on 16 vCPUs.", "VASP, BEEF-vdW single point with its error ensemble, 3 runs: from 16 s (2 atoms, 2,916 k-points) to 35 s (2 atoms, 2,250 k-points) on 16 vCPUs, summing to 79 s.", "Together these used 45 vCPU-minutes."]}}